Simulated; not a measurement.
{"formula": "CrMnCo2", "space_group": "P4/mmm", "property": "magnetic moments under pressure", "method": {"name": "r²SCAN, from cells of slightly less and more volume with the shape and atoms relaxed, at 0 K", "program": "dft", "known_error": "In our tests of r²SCAN on three strongly magnetic metals, the net moment's fall with pressure was within 12% of the measured one in two of them, but three times too small in YFe₂, and in 29 crystals whose d ln m/d ln V was 1 or more, another meta-GGA found no magnetic order in half, and typically differed by a factor of two in the rest."}, "notes": ["r²SCAN can give V, Cr or Mn moments that are too large, or that the real metal lacks, and may then make it far too soft. In one test, on ten metals in which a third or more of the atoms were of those elements and had at least 1 μB, three bulk moduli were 24 to 43% below the measured ones, and the rest within 18%.", "The remaining notes are on the crystal's structure and ground state.", "r²SCAN puts the magnetic metals Cr, Fe and Co too low in energy beside many of their compounds, so one that has been made can seem unstable, most of all where that element is among its competing phases.", "r²SCAN can give a metal moments that are too large, or that the real one lacks, and can choose the wrong order."], "caution": "Some of these results are doubtful; see the notes after them.", "structure": {"cell": {"a": 3.524, "c": 3.847}, "sites": [["Cr", "1a", 0, 0, 0], ["Mn", "1c", 0.5, 0.5, 0], ["Co", "2e", 0, 0.5, 0.5]], "relaxed_in": "r²SCAN", "starting_structure": "a calculated one from the Alexandria database"}, "values": {"log_moment_slope_with_log_volume": 0.88, "hydrostatic_bulk_modulus_GPa": 139}, "ground_state": {"method": "r²SCAN", "program": "dft", "energy_above_hull_meV_per_atom": 140, "magnetic_order": "ferrimagnetic"}, "notes_on_the_results": {"notes": ["With 2% less and more volume (steps of 0.02 in ln V), and the shape and atoms relaxed, in the same magnetic order, the pressure changes by +2.91 and −2.67 GPa, which is a bulk modulus of 139 GPa. Each 1% of volume changes a by 0.27% and c by 0.47%.", "The integral of the spin density's size, which is 2.49 μB per atom, changes by −1.81% when squeezed and by +1.71% when stretched, so d ln m/d ln V is 0.88. The net moment changes by −0.003 and +0.003 μB per formula unit.", "In this method a strain lowers the structure's energy, so it is mechanically unstable, and these results are for it with its symmetry kept."]}, "run_times": {"this_property": ["r²SCAN relaxation in a fixed cell, 7 runs (4 atoms, 4,312 k-points, spin-polarised, 1 step): 10 to 14 s each on 16 vCPUs (AMD EPYC), summing to 82 s."]}}